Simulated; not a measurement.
{"formula": "YZr3N4", "space_group": "Cmmm", "property": "orbital make-up of the electronic states", "method": {"name": "r²SCAN, with Löwdin's projections of the states", "program": "our DFT code", "known_error": "In our tests on 61 crystals, our DFT code and VASP agreed within 0.05 eV on a centre and 1 point on a share nine times in ten, but another choice of orbitals often changes a share by 10 to 60% of itself, and typically moves a centre by 0.1 eV, or by 0.3 for an early metal's d and 0.7 for a metal's p."}, "notes": ["Our DFT code projects the states on free atoms' orbitals, made orthogonal by Löwdin's method, and our own script averages over energy, so counts and shares are approximate.", "A shell's centre is the mean energy of the middle 80% of its filled states, over all its element's atoms, and its marks are the means around their 10% and 90% points. Its count includes its share of the bonds, so a formally empty shell has one too.", "What a shell has below the lowest energy that is counted, as in the 2s bands of N, O and F, is left out, so its count can be short.", "Energies are from the Fermi level, and states are counted down to −12 eV. A shell may have gaps between its marks, so its centre is a mean and needn't be a level. Weight in a distant band can pull a mark far out, and the centre too.", "Densities of states are of both spins, and are converged to about 5%, except beside narrow peaks and in dips. Those at the Fermi level are averaged over about 0.1 eV, so beside a steep edge they take in its tail.", "The rest of the states lies in shells that aren't named, such as most elements' outer s, or in no orbital, as between the atoms. Most metals' empty p shells aren't projected on, so their neighbours' counts and shares take in part of that weight.", "The d shell of Y is wide enough to take in part of the neighbours' states, so its weight in the filled states and at the Fermi level can be too high."], "structure": {"cell": {"a": 6.589, "b": 9.304, "c": 3.284}, "sites": [["Y", "2a", 0, 0, 0], ["Zr", "2b", 0.5, 0, 0], ["Zr", "4f", 0.25, 0.25, 0.5], ["N", "4h", 0.2618, 0, 0.5], ["N", "4i", 0, 0.2554, 0]], "relaxed_in": "r²SCAN", "starting_structure": "a calculated one from the Alexandria database"}, "values": {"filled_shells": {"Y 4d": {"electrons_per_atom": 1.7, "centre_eV": -4.21, "lower_mark_eV": -6.3, "upper_mark_eV": -0.7}, "Zr 4d": {"electrons_per_atom": 2.4, "centre_eV": -4.2, "lower_mark_eV": -6.3, "upper_mark_eV": -0.6}, "N 2p": {"electrons_per_atom": 4.1, "centre_eV": -4.91, "lower_mark_eV": -6.3, "upper_mark_eV": -3.5}}, "states_at_the_fermi_level_per_eV_per_atom": 0.29, "mean_states_per_eV_per_atom_in_ranges_from_the_fermi_level": {"−1.5 to 0 eV": 0.19, "−0.3 to 0 eV": 0.25, "0 to 0.3 eV": 0.32, "0 to 1.5 eV": 0.38}, "shares_at_the_fermi_level_percent": {"Zr 4d": 68, "N 2p": 17, "Y 4d": 11, "the rest": 3}, "states_at_the_fermi_level_per_eV_per_atom_of_its_element": {"Y 4d": 0.26, "Zr 4d": 0.52, "N 2p": 0.096}}, "ground_state": {"method": "r²SCAN", "program": "our DFT code", "energy_above_hull_meV_per_atom": 22, "magnetic_order": "none"}, "notes_on_the_results": {"notes": ["Within 1.5 eV of the Fermi level the density of states, per eV and atom and averaged over about 0.1 eV, is highest (0.44) at the upper end of that range. Within 1.5 eV of the Fermi level it is lowest (0.12) at the lower end of that range."]}, "run_times": {"this_property": ["Our DFT code, r²SCAN single point with density of states (8 atoms, 539 k-points, 2,880-point k-mesh for the density of states): 14 s on 16 vCPUs (AMD EPYC)."]}}